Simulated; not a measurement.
{"formula": "MnI2", "space_group": "P-3m1", "property": "orbital make-up of the electronic states", "method": {"name": "r²SCAN+U+rVV10 (U = 1.7 eV on Mn), with Löwdin's projections of the states", "program": "our DFT code", "known_error": "In our tests on eleven compounds of Cr to Ni, VASP's U, which acts on other orbitals than our DFT code's, gave the d states 1 to 9 points more of the valence edge, in one made the lowest empty state another band's, and moved the d states' centre up by up to 0.4 eV and the anion's p down by up to 0.6 in the five where those were compared, while another choice of orbitals often changes a share by 10 to 60% of itself."}, "notes": ["Our DFT code projects the states on free atoms' orbitals, made orthogonal by Löwdin's method, and our own script averages over energy, so counts and shares are approximate.", "A shell's centre is the mean energy of the middle 80% of its filled states, over all its element's atoms, and its marks are the means around their 10% and 90% points. Its count includes its share of the bonds, so a formally empty shell has one too.", "Energies are from the valence-band top, and states are counted down to −12 eV, or −17 for I 5p. A shell may have gaps between its marks, so its centre is a mean and needn't be a level. Weight in a distant band can pull a mark far out, and the centre too.", "The U lowers the filled states of the shell that it acts on and raises the empty ones, so these figures depend on its size.", "The shares of the highest filled and the lowest empty state are means over any states that are degenerate with them. Those within 0.3 eV can differ, since a flatter band nearby can outweigh that state.", "The rest of the states lies in shells that aren't named, such as most elements' outer s, or in no orbital, as between the atoms. Most metals' empty p shells aren't projected on, so their neighbours' counts and shares take in part of that weight.", "These states are calculated without spin–orbit coupling, which would split I 5p.", "The remaining notes are on the crystal's structure and ground state.", "In our tests on five chlorides and bromides, the gap in r²SCAN with a U was up to 1.5 eV too narrow.", "With spin–orbit coupling a gap in r²SCAN+U+rVV10 is usually too narrow, so it needn't be nearer the real one than the gap without.", "r²SCAN+U+rVV10 can choose the wrong magnetic order, or give one to a crystal that really has none."], "structure": {"cell": {"a": 4.144, "c": 6.843}, "sites": [["Mn", "1a", 0, 0, 0], ["I", "2d", "1/3", "2/3", 0.2438]], "relaxed_in": "r²SCAN+U+rVV10 (U = 1.7 eV on Mn)", "starting_structure": "a calculated one from the Materials Project"}, "values": {"filled_shells": {"Mn 3d": {"electrons_per_atom": 5.2, "centre_eV": -3.92, "lower_mark_eV": -4.5, "upper_mark_eV": -2.0}, "I 5p": {"electrons_per_atom": 5.5, "centre_eV": -2.02, "lower_mark_eV": -3.9, "upper_mark_eV": -0.5}}, "shares_within_0.3_eV_of_the_valence_band_top_percent": {"I 5p": 87, "Mn 3d": 12, "the rest": 1}, "shares_within_0.3_eV_of_the_conduction_band_bottom_percent": {"Mn 3d": 83, "I 5p": 1, "the rest": 16}, "shares_of_the_highest_filled_state_percent": {"I 5p": 87, "Mn 3d": 12}, "shares_of_the_lowest_empty_state_percent": {"Mn 3d": 77, "I 5p": 1, "the rest": 21}}, "ground_state": {"method": "r²SCAN+U+rVV10", "program": "our DFT code", "energy_above_hull_meV_per_atom": 0, "magnetic_order": "antiferromagnetic"}, "run_times": {"this_property": ["Our DFT code, r²SCAN+U+rVV10 single point with density of states (6 atoms, 147 k-points, 1,024-point k-mesh for the density of states, spin-polarised): 22 s on 16 vCPUs (AMD EPYC)."]}}